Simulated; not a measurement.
{"formula": "K2NiPuO6", "space_group": "I4/mmm", "property": "magnetic ground state among collinear orders", "method": {"name": "r²SCAN+U (U = 2.4 eV on Ni and 1 eV on Pu)", "program": "dft", "known_error": "On oxides and halides with a U in our tests, it told rightly whether a magnet has a net moment or is an antiferromagnet in 158 of 184, missed measured ordered moments by 0.3 μB on average, and gave an order to 10 of 11 that really have none."}, "notes": ["The moments are spins alone, and a site's is that within a sphere whose radius is about 0.4 of its atom's shortest bond.", "A label such as O2 counts that element's sites, in the structure's order.", "The values with spin–orbit coupling rest on a further run, with no atom moved and the spins started along c. All the others leave it out. A small change in an actinide's spin doesn't show that the coupling matters little.", "The moments on plutonium are the spins alone, without the orbital moment, which opposes the spin and is usually as large or larger. The real moments on plutonium, and their order, may be quite different, or they may vanish.", "The ground state's two gaps alone don't show whether spin–orbit coupling has inverted the bands.", "In our tests on oxides, the gap in r²SCAN with a U missed measured ones by 0.5 eV on average, and was about as often too wide as too narrow.", "With a U, an order of the d orbitals can distort a crystal far more than it really does."], "caution": "Some of these results are doubtful; see the notes after them.", "values": {"magnetic_order": "ferromagnetic", "kind_of_order_is_decided_in_this_method": true, "net_moment_μB_per_formula_unit": 2.0, "magnetisation_T": 0.18, "site_moments_μB": {"Ni": 1.12, "Pu": 1.3, "O2": -0.15, "O1": -0.09}, "with_spin_orbit": {"sizes_of_spin_moments_μB": {"Ni": 1.17, "Pu": 1.2}, "net_spin_moment_μB_per_formula_unit": 2.01}, "without_it_on_the_same_k_points": {"sizes_of_spin_moments_μB": {"Ni": 1.12, "Pu": 1.3}, "net_spin_moment_μB_per_formula_unit": 2.0}, "list_of_orders_from_another_structure_or_filling": [{"order": "parallel spins (1.5 μB on Ni)", "energy_meV_per_magnetic_atom": 0}, {"order": "spins opposed in 1/3 of the Ni–Pu pairs at 4.02 Å and 2/3 of the Ni–Ni pairs at 5.68 Å (1.5 μB on Ni)", "energy_meV_per_magnetic_atom": 14.3}, {"order": "spins opposed in 2/3 of the Ni–Pu pairs at 4.02 Å and 2/3 of the Ni–Ni pairs at 5.68 Å (1.5 μB on Ni)", "energy_meV_per_magnetic_atom": 22}, {"order": "Ni opposed to Pu (spins opposed in all of the Ni–Pu pairs at 4.02 Å and none of the Ni–Ni pairs at 5.68 Å) (1.5 μB on Ni and 1.0 μB on Pu)", "energy_meV_per_magnetic_atom": 34}]}, "structure": {"cell": {"a": 5.587, "c": 8.285}, "sites": [["K", "4d", 0, 0.5, 0.25], ["Ni", "2a", 0, 0, 0], ["Pu", "2b", 0, 0, 0.5], ["O", "4e", 0, 0, 0.2705], ["O", "8h", 0.2404, 0.2404, 0]], "relaxed_in": "r²SCAN+U (U = 2.4 eV on Ni and 1 eV on Pu)", "starting_structure": "a calculated one from the Alexandria database"}, "ground_state": {"method": "r²SCAN+U", "program": "dft", "energy_above_hull_meV_per_atom": 107}, "notes_on_the_results": {"notes": ["By their coarse meshes of k-points, the list's energies can be several meV off.", "The runs in the list of orders had another structure, spin state or filling of the orbitals than the ground state, so their energies don't measure the coupling of its spins.", "The crystal's relaxation began in space group Fm-3m with 10 atoms in the primitive cell, and didn't keep that symmetry.", "The pairs that O bridges at over 140° are Ni–O–Pu at 3.95 Å (180°) and 4.14 Å (180°).", "This is the lowest state found from 15 collinear starts. The list's distances and energies, per Ni or Pu atom, are from rougher runs with fewer k-points, on the structure to which parallel spins first relaxed. With the two compared states relaxed and with the full k-points, the best other state (spins opposed in 2/3 of the Ni–Pu pairs at 4.02 Å and 2/3 of Ni–Ni at 5.68 Å) lies 8.2 meV per Ni or Pu atom higher. The list leaves out further states, from +52 up.", "Parallel spins gain 38 meV per Ni or Pu atom on leaving the crystal's symmetry, under which the electrons share a degenerate level's orbitals equally. That comes from filling some of those orbitals rather than others, together with the distortion, and mostly from the filling if the atoms hardly move.", "The electrons with a U may settle in several states, and this is the lowest that a search found in this cell. The orbitals with a U have less symmetry than the starting structure, and the atoms were free to follow."]}}